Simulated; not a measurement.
{"material": "amorphous Si₂Tm₂O₇ on 4H-SiC", "family": "amorphous insulators on GaN and silicon carbide", "design": {"channel": "4H-SiC", "host": "Si", "guest": "Tm", "share": 0.5, "nitrogen": 0}, "what": "one cell of amorphous Si₂Tm₂O₇", "formula": "Tm20O70Si20", "method": "Quenched from the melt with the learned potential PET-MAD, which also gave the vibrations, and relaxed with its cell in r²SCAN (our DFT code). The gap with vibrations is from one snapshot, so its difference from the gap at rest is noisy. A gap is at Γ. It passes over one filled level for every 20 anions, and up to as many empty ones that are spread over fewer than ten atoms. The optical permittivity is from r²SCAN in VASP.", "check_against_measurements": {"summary": "Barriers for holes were compared with 18 photoemission values from three groups, mostly of simple oxides on GaN. A change of insulator within one group's values was 0.63 eV off, against 1.03 eV for predicting no change, but among the metal oxides alone it was hardly better than predicting no change. Barriers for electrons failed the same check (1.6 eV off, no better than no change), and oxynitrides, the interface's own dipole and the other properties are unchecked.", "properties": {"barrier for holes": {"bar": "missed, with an error in a change of 0.63 eV, where 0.5 was allowed and predicting no change gives 1.03", "least_change_taken_as_resolved": "0.65 eV"}}, "failed": {"barrier for electrons": "an error in a change of 1.63 eV, against a bar of 0.50 and 1.60 for predicting no change"}}, "known_limit": "Against 12 measured cases on GaN and SiC, ten of this method's conduction edges were within about 0.8 eV, as often high as low. MgO's was about 3 eV too low, and that of an oxide of Al and Ti 1.5 eV too high. So a change in the barrier for electrons between insulators was no better than predicting none. Where our DFT code holds a lanthanide's 4f shell in the core, it uses pslibrary's PAW files with an added f projector. That projector was set by agreement with VASP, so a repeat in VASP isn't wholly independent.", "caveats": ["The learned potential treated Tm as Lu. DFT has Tm with its 4f shell in the core, so the edges leave out any 4f levels.", "By our own rule, a cell is partly crystallised if its cations' strongest Bragg peak is over half a perfect crystal's. Glassy ones have 0.15 to 0.4 of it, and some lie between.", "The hybrid's gaps of these glasses can miss those of real films by about 2 eV either way. Silica's is 9.9 eV against a measured 8.9 (Afanas'ev and Stesmans, 2000), and MgO's barriers on GaN are 2.3 eV for holes and 0.1 for electrons, against a measured 1.2 and 2.8 (Supardan and colleagues, 2019)."], "quench_ps": 13.8, "partly_crystallised": false, "density_g_cm3": 5.511, "optical_permittivity_zz": 2.88, "gap_ev": {"r2scan": 4.783, "hse06": 5.848, "dielectric_dependent_pbe0": 7.538, "dielectric_dependent_pbe0_with_vibrations": 7.351}, "cations": {"Si": {"anions_around": 4.0, "median_bond_angstrom": 1.632}, "Tm": {"anions_around": 6.9, "median_bond_angstrom": 2.29}}, "largest_force_left_ev_angstrom": 0.065, "structure_from_learned_potential": {"lattice_angstrom": [[11.54, 0.0, 0.0], [0.0, 11.54, 0.0], [0.0, 0.0, 11.54]], "sites_fractional": [["O", 0.8048, 0.4959, 0.67], ["Tm", 0.8148, 0.09, 0.3508], ["O", 0.5885, 0.6101, 0.8585], ["O", 0.9822, 0.5043, 0.5469], ["O", 0.0659, 0.1983, 0.4868], ["Tm", 0.0384, 0.8217, 0.3303], ["Tm", 0.9878, 0.3535, 0.1924], ["Tm", 0.1536, 0.5289, 0.4865], ["Tm", 0.2831, 0.046, 0.6852], ["O", 0.9679, 0.8617, 0.1452], ["Si", 0.6476, 0.7273, 0.8], ["O", 0.3739, 0.669, 0.8145], ["O", 0.1706, 0.7459, 0.8803], ["O", 0.3113, 0.4547, 0.5946], ["O", 0.4399, 0.4509, 0.8733], ["O", 0.6339, 0.9711, 0.617], ["Si", 0.5347, 0.1165, 0.8136], ["O", 0.7742, 0.5478, 0.4587], ["O", 0.7976, 0.4273, 0.1316], ["O", 0.9953, 0.3674, 0.0048], ["Si", 0.5128, 0.695, 0.375], ["Si", 0.1598, 0.2435, 0.3907], ["Si", 0.0214, 0.0643, 0.5047], ["O", 0.1821, 0.0078, 0.8608], ["O", 0.1469, 0.7033, 0.118], ["O", 0.7709, 0.4354, 0.8785], ["O", 0.493, 0.81, 0.4797], ["Si", 0.4564, 0.5866, 0.9051], ["O", 0.6088, 0.8268, 0.8906], ["O", 0.5204, 0.4233, 0.6504], ["Tm", 0.3262, 0.3021, 0.8651], ["Si", 0.7459, 0.8031, 0.3642], ["O", 0.8313, 0.2355, 0.2354], ["O", 0.9638, 0.8155, 0.9327], ["O", 0.6335, 0.0537, 0.8969], ["Tm", 0.1316, 0.8853, 0.0364], ["O", 0.7228, 0.7891, 0.5084], ["Si", 0.8433, 0.3974, 0.7594], ["O", 0.7918, 0.3291, 0.5081], ["O", 0.9211, 0.4318, 0.3473], ["Si", 0.3035, 0.7963, 0.845], ["O", 0.247, 0.6627, 0.5757], ["O", 0.4175, 0.7137, 0.2804], ["O", 0.2941, 0.858, 0.7214], ["Tm", 0.6234, 0.4162, 0.4711], ["Si", 0.402, 0.3484, 0.6005], ["Si", 0.8732, 0.819, 0.0502], ["Si", 0.6438, 0.9334, 0.9738], ["O", 0.0082, 0.0015, 0.3769], ["O", 0.2657, 0.1514, 0.3847], ["O", 0.5108, 0.5847, 0.4607], ["Tm", 0.5103, 0.1433, 0.0679], ["O", 0.6627, 0.4044, 0.294], ["Si", 0.1698, 0.1159, 0.9458], ["Tm", 0.6115, 0.3614, 0.8036], ["O", 0.6542, 0.15, 0.4261], ["O", 0.7746, 0.9176, 0.0219], ["O", 0.4211, 0.043, 0.8042], ["O", 0.6424, 0.7127, 0.3167], ["O", 0.336, 0.8456, 0.9699], ["O", 0.6388, 0.253, 0.1144], ["O", 0.1908, 0.3752, 0.4079], ["O", 0.5701, 0.7484, 0.6773], ["Tm", 0.2386, 0.1114, 0.1981], ["Si", 0.102, 0.5965, 0.2017], ["O", 0.3426, 0.2503, 0.6863], ["O", 0.2434, 0.8555, 0.4389], ["O", 0.3912, 0.0111, 0.5326], ["O", 0.5484, 0.9535, 0.0764], ["O", 0.2926, 0.1706, 0.0006], ["Tm", 0.8703, 0.5313, 0.9984], ["O", 0.5799, 0.1898, 0.7055], ["Si", 0.0302, 0.7171, 0.8542], ["Tm", 0.726, 0.1498, 0.5984], ["O", 0.8829, 0.0775, 0.5346], ["O", 0.1701, 0.4841, 0.151], ["Tm", 0.4633, 0.1377, 0.3904], ["O", 0.0226, 0.5938, 0.9161], ["O", 0.1037, 0.2285, 0.259], ["O", 0.7785, 0.7189, 0.7649], ["O", 0.4009, 0.614, 0.0276], ["Tm", 0.8711, 0.6653, 0.6047], ["O", 0.5049, 0.2331, 0.8993], ["O", 0.098, 0.0757, 0.0573], ["Si", 0.0668, 0.3559, 0.887], ["O", 0.8611, 0.7381, 0.3229], ["Tm", 0.4023, 0.8471, 0.1543], ["O", 0.2396, 0.9279, 0.1766], ["O", 0.7764, 0.2769, 0.7349], ["O", 0.7353, 0.9315, 0.3207], ["O", 0.8099, 0.6951, 0.0647], ["O", 0.4163, 0.1647, 0.2131], ["Tm", 0.4072, 0.6097, 0.6231], ["Si", 0.6086, 0.845, 0.577], ["Tm", 0.2176, 0.5762, 0.9988], ["Si", 0.8727, 0.4418, 0.4809], ["O", 0.1895, 0.4284, 0.8867], ["Si", 0.7248, 0.3226, 0.1957], ["O", 0.427, 0.9535, 0.3187], ["O", 0.9824, 0.3839, 0.7791], ["O", 0.1092, 0.0038, 0.5975], ["O", 0.0148, 0.7234, 0.7188], ["O", 0.1162, 0.6367, 0.3336], ["Tm", 0.803, 0.5651, 0.2704], ["Si", 0.3701, 0.9094, 0.4381], ["O", 0.9979, 0.7693, 0.5005], ["O", 0.1249, 0.2257, 0.8657], ["Tm", 0.142, 0.8113, 0.5987], ["O", 0.9682, 0.5609, 0.1715], ["O", 0.4591, 0.3033, 0.4808]]}, "structure_after_r2scan": {"lattice_angstrom": [[11.206, -0.242, -0.17], [-0.242, 11.541, 0.075], [-0.17, 0.075, 11.799]], "sites_fractional": [["O", 0.8512, 0.5487, 0.6849], ["Tm", 0.84, 0.1338, 0.3516], ["O", 0.5941, 0.6227, 0.9139], ["O", 0.0006, 0.4927, 0.5212], ["O", 0.1144, 0.1928, 0.4991], ["Tm", 0.0723, 0.8085, 0.3326], ["Tm", 0.978, 0.3533, 0.1673], ["Tm", 0.1718, 0.552, 0.4702], ["Tm", 0.3018, 0.0552, 0.7123], ["O", 0.9743, 0.844, 0.1595], ["Si", 0.651, 0.7347, 0.8403], ["O", 0.3984, 0.6962, 0.844], ["O", 0.1776, 0.7471, 0.8682], ["O", 0.3132, 0.4436, 0.5583], ["O", 0.4583, 0.4876, 0.7915], ["O", 0.6707, 0.9622, 0.6407], ["Si", 0.5614, 0.1317, 0.8431], ["O", 0.7868, 0.5171, 0.452], ["O", 0.7277, 0.4319, 0.1042], ["O", 0.9539, 0.3768, 0.9824], ["Si", 0.519, 0.7149, 0.389], ["Si", 0.1498, 0.2581, 0.3796], ["Si", 0.0566, 0.0594, 0.5135], ["O", 0.182, 0.0115, 0.8653], ["O", 0.1426, 0.6844, 0.0869], ["O", 0.7586, 0.4269, 0.8417], ["O", 0.5182, 0.8232, 0.504], ["Si", 0.4534, 0.5797, 0.8952], ["O", 0.6222, 0.8531, 0.9007], ["O", 0.5304, 0.4175, 0.6069], ["Tm", 0.3333, 0.3424, 0.8638], ["Si", 0.7655, 0.8175, 0.3814], ["O", 0.7976, 0.2457, 0.2072], ["O", 0.947, 0.8174, 0.9471], ["O", 0.6554, 0.0785, 0.9373], ["Tm", 0.13, 0.8642, 0.0306], ["O", 0.7457, 0.7886, 0.5232], ["Si", 0.8389, 0.4195, 0.7264], ["O", 0.8547, 0.297, 0.4568], ["O", 0.9208, 0.4483, 0.3062], ["Si", 0.3123, 0.8074, 0.8667], ["O", 0.2583, 0.6458, 0.6188], ["O", 0.4208, 0.7375, 0.2952], ["O", 0.3216, 0.8741, 0.7463], ["Tm", 0.6517, 0.3641, 0.471], ["Si", 0.4029, 0.3403, 0.5764], ["Si", 0.8663, 0.8154, 0.0705], ["Si", 0.651, 0.9497, 0.9997], ["O", 0.0654, 0.9941, 0.3892], ["O", 0.2683, 0.1944, 0.3384], ["O", 0.5119, 0.6028, 0.4664], ["Tm", 0.457, 0.13, 0.0464], ["O", 0.653, 0.4087, 0.2959], ["Si", 0.1578, 0.1158, 0.9473], ["Tm", 0.602, 0.3598, 0.7645], ["O", 0.6657, 0.1682, 0.4384], ["O", 0.7802, 0.9261, 0.0559], ["O", 0.4404, 0.0569, 0.8504], ["O", 0.6501, 0.7379, 0.3296], ["O", 0.3315, 0.8552, 0.9957], ["O", 0.5603, 0.2381, 0.1711], ["O", 0.156, 0.3936, 0.3763], ["O", 0.6049, 0.7406, 0.7034], ["Tm", 0.1728, 0.0649, 0.2358], ["Si", 0.0895, 0.5856, 0.1734], ["O", 0.3662, 0.2646, 0.6927], ["O", 0.2748, 0.8467, 0.4788], ["O", 0.4082, 0.0248, 0.5692], ["O", 0.546, 0.9605, 0.0882], ["O", 0.281, 0.1984, 0.9693], ["Tm", 0.8254, 0.5344, 0.9827], ["O", 0.6222, 0.1745, 0.7302], ["Si", 0.9362, 0.7248, 0.8372], ["Tm", 0.7475, 0.13, 0.6003], ["O", 0.9131, 0.0741, 0.5308], ["O", 0.1401, 0.4667, 0.1241], ["Tm", 0.4602, 0.1563, 0.3352], ["O", 0.9831, 0.6038, 0.89], ["O", 0.044, 0.2112, 0.281], ["O", 0.7884, 0.7019, 0.8427], ["O", 0.3623, 0.5098, 0.9754], ["Tm", 0.8989, 0.6579, 0.5538], ["O", 0.5198, 0.2582, 0.9016], ["O", 0.11, 0.0588, 0.0644], ["Si", 0.0272, 0.3322, 0.8767], ["O", 0.8744, 0.7344, 0.3557], ["Tm", 0.3926, 0.8824, 0.1866], ["O", 0.2043, 0.8856, 0.2107], ["O", 0.7504, 0.3366, 0.6447], ["O", 0.7756, 0.9499, 0.3491], ["O", 0.7846, 0.6979, 0.0877], ["O", 0.3589, 0.0738, 0.18], ["Tm", 0.4276, 0.5896, 0.626], ["Si", 0.637, 0.8372, 0.5994], ["Tm", 0.1667, 0.5712, 0.9506], ["Si", 0.9015, 0.429, 0.4399], ["O", 0.1565, 0.4029, 0.8645], ["Si", 0.6802, 0.326, 0.1892], ["O", 0.4391, 0.9712, 0.3569], ["O", 0.9554, 0.3463, 0.7569], ["O", 0.1317, 0.9963, 0.6141], ["O", 0.976, 0.7642, 0.7133], ["O", 0.1199, 0.6286, 0.3003], ["Tm", 0.7862, 0.5716, 0.256], ["Si", 0.3952, 0.9235, 0.4794], ["O", 0.0658, 0.7238, 0.4982], ["O", 0.056, 0.1972, 0.892], ["Tm", 0.1646, 0.8006, 0.637], ["O", 0.9457, 0.561, 0.1401], ["O", 0.4546, 0.2773, 0.4688]]}, "run_times": ["r²SCAN and HSE06 on the channel's crystal in our DFT code (8 atoms): 8 s on 16 vCPUs (Intel Xeon).", "melt, quench and vibrations of the glass with PET-MAD, 6 runs (110 atoms): 1,064 to 2,421 s each on 4 vCPUs (AMD EPYC, Intel Xeon).", "r²SCAN relaxation of the glass in our DFT code, 6 runs (110 atoms): 230 to 1,278 s each on 16 vCPUs (AMD EPYC, Intel Xeon).", "levels of the glass in our DFT code, once with HSE06 and twice with dielectric-dependent PBE0, 6 runs (110 atoms): 222 to 451 s each on 16 vCPUs (AMD EPYC, Intel Xeon).", "melt and quench of the insulator on the channel with PET-MAD, 10 runs (279 atoms): 735 to 2,079 s each on 16 vCPUs (AMD EPYC, Intel Xeon).", "r²SCAN relaxation of the stack in our DFT code, 10 runs (375 atoms): 223 to 399 s each on 16 vCPUs (AMD EPYC, Intel Xeon)."]}